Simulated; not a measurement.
{"formula": "AuInP2", "space_group": "C2/m", "property": "plasma frequency and Fermi velocity", "method": {"name": "r²SCAN", "program": "The DFT code and BoltzTraP2 26.3.1", "known_error": "In our tests on 28 metals, its plasma frequencies missed the measured ones by 13% in the median and were mostly too high, most of all in the magnets Fe and FeSn, at 1.7 and 2.6 times the measured."}, "notes": ["BoltzTraP2 interpolated the bands from 1978 irreducible k-points. The sums over the Fermi surface are at 300 K, without spin–orbit coupling. The plasma frequency is Drude's, unscreened. All electrons are taken to have one mean free path λ, which isn't calculated. Correlations that make electrons heavier are left out."], "values": {"plasma_frequency_eV": 4.84, "rms_fermi_velocity_1e5_m_per_s": 9.8, "resistivity_times_mean_free_path_1e-16_ohm_m2": 21.4, "lowest_plasma_frequency_eV": 4.37, "highest_plasma_frequency_eV": 5.36, "resistivity_times_mean_free_path_along_best_axis_1e-16_ohm_m2": 18.2, "resistivity_times_mean_free_path_along_worst_axis_1e-16_ohm_m2": 23.8}, "structure": {"cell": {"a": 11.073, "b": 3.288, "c": 4.842, "beta": 111}, "sites": [["Au", "2a", 0, 0, 0], ["In", "2d", 0, 0.5, 0.5], ["P", "4i", 0.2332, 0, 0.1359]], "relaxed_in": "r²SCAN", "starting_structure": "a calculated one from the Alexandria database"}, "ground_state": {"method": "r²SCAN", "program": "dft", "energy_above_hull_meV_per_atom": 84, "magnetic_order": "none"}, "notes_on_the_results": {"notes": ["The plasma frequency is 5.36 eV at 3° from the normal to the ab plane, 4.75 along b and 4.37 at 3° from a, with a root mean square of 4.84. On their own k-mesh, these sums have 0.19 states per eV and atom at the Fermi level.", "The resistivity times λ is 18.2 × 10⁻¹⁶ Ω m² at 8° from the normal to the ab plane, 23.3 along b and 23.8 at 8° from a, with a harmonic mean of 21.4."]}, "run_times": {"this_property": ["r²SCAN single point with band energies, 3 runs (4 atoms, 560 k-points): from 13 s to 15 s (both of those: bands at 320 k-points) on 4 vCPUs (AMD EPYC), summing to 42 s.", "r²SCAN single point with band energies, 2 runs (4 atoms, 560 k-points): 5 s (bands at 761 k-points) and 13 s (bands at 1,978 k-points) on 16 vCPUs (AMD EPYC).", "BoltzTraP2, band interpolation and Boltzmann transport, 3 runs (4 atoms): from 6 s (2 bands, 257 irreducible k-points) to 22 s (2 bands, 1,978 irreducible k-points) on 4 vCPUs (AMD EPYC), summing to 36 s.", "Together these used 10 vCPU-minutes."]}}